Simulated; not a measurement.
{"fragment": "SiH2I", "formula": "SiH2I", "covered_by": "N(CH3)2*, 5 in the cell, or 3.7 a nm²", "face": "C54-TiSi₂(111)", "about": "Part of a network of reactions for the thermal atomic layer deposition of TiSi2 on itself. The slab was cut from the crystal at rev-vdW-DF2's lattice (a = 4.805, b = 8.267, c = 8.541 Å), and is 6.9 Å thick, with its lowest 42% of atoms held and Si outermost. In rev-vdW-DF2 it had the lowest surface energy of 26 endings of 9 low-index faces that aren't polar, each in its smallest cell, at chemical potentials midway between those of the film's equilibria with its two neighbouring solids. In rev-vdW-DF2's tests of this slab with Cl, CO and an adatom, a finer k-mesh than the energies' moved an energy of adsorption by up to 0.01 eV (1.1%), a wider cell (where the site was the same) by 0.006 eV (0.5%), and more held layers by 0.04 eV (3.5%), where the percentages are of those energies' mean size. The film is taken to be this form of the crystal, though it may grow in another, or be amorphous.", "method": "Plane-wave PAW DFT in our DFT code. rev-vdW-DF2 made the structures and vibrations, from starts that learned potentials proposed, and r²SCAN+rVV10, optB88-vdW and RPBE are single points on those structures. optB88-vdW is close kin to rev-vdW-DF2, so their agreement shows little. RPBE has no dispersion, so it binds large fragments too weakly, to the slab and to each other. A star marks what is adsorbed. Energies are electronic, with no zero-point energy unless they say so. PET-MAD ran with D3 dispersion. The slab is Ti24Si48, with its lowest 30 atoms held, in a cell of 1.36 nm² by 25 Å, with a dipole correction. Its k-mesh is 2×2 shifted for structures and 3×3 for energies, which are extrapolated from a Gaussian smearing of 0.2 eV. Each energy had a search for lower electronic states. rev-vdW-DF2's also tested for a magnet, and the other methods have spin only where it found one. In a bond or a structure the slab's atoms are marked (s) and the layer's (l), and z is from the slab's highest atom under the layer alone. Atoms count as bonded within 1.22 times the sum of their covalent radii plus 0.1 Å, and hollows of different stacking aren't told apart. Wavenumbers are with the slab held still, so by the reduced mass the stretch of a bond to one of its atoms is too low, by up to about half where that atom is much the lighter. The layer is held still too, so the stretch of a heavy atom's bond to one of its light atoms can be several times too low. The layer's copies are spectators, and whatever the equation names is added to them. Every structure has that same count, which stay whole on the slab but are arranged anew, and its energy is taken against the layer alone, as its own search arranged it, which needn't be the lowest way. What is added can squeeze the spectators into the rest of a small cell, which can cost more than on a wide face at this coverage. Only a metal atom that is added, bare or in a complex, may bond to spectators, and not if one of its ligands is their like. Any other bond to one counts as another species, and so as another step. Whether such a layer would form, or last at a process's temperature, isn't tested here.", "the_layer_alone_in_rev-vdW-DF2": {"copies_by_their_bonds": {"N to 1 Si and 1 Ti": 3, "N to 1 Si": 2}}, "known_errors": ["Against 9 binding energies of H, O and small molecules on Ru, Rh and Ir, derived from measurements, the mean absolute error was 0.33 eV (29% of the mean size) in rev-vdW-DF2, 0.49 (43%) in r²SCAN+rVV10, 0.33 (29%) in optB88-vdW and 0.29 (25%) in RPBE. In rev-vdW-DF2, all of them were too strong. RPBE's error is mostly that of NH₃ and two alkanes, which it binds too weakly or not at all. In rev-vdW-DF2, 7 differences between them of over 0.2 eV (0.61 on average) were 25% off, and 100% had the right sign. So rev-vdW-DF2 missed our pass mark (0.2 eV and 25%, with differences under 50% off and 85% right in sign). Trends between faces are barely tested. No measured case had a halogen, a precursor or a large ligand, or was on Mo or a compound.", "That check is of clean faces. Among spectators only two values were checked, water's binding among O on Ru and CO's barrier to burning among O on Rh (with 0.44 of a layer, against the measured 0.5), and the mean absolute error was 0.18 eV (20% of the mean size) in rev-vdW-DF2, 0.33 (37%) in r²SCAN+rVV10, 0.18 (21%) in optB88-vdW and 0.27 (30%) in RPBE. These are too few for a pass.", "A lower arrangement may exist. A fragment that is no step's reactant has seldom had such a start.", "Of 161 random states and tops on covered faces, a search twice as long from another seed found one lower by over 0.1 eV for 29 (18%), by 1.12 eV at most, and only a higher one for 25. It found one for 1 of the 2 that had none.", "In 14 random cases with no spin in the narrower cells, VASP's r²SCAN+rVV10 gave the saddles' heights over their two ends within 0.008 eV of this program's on average (1.0% of their mean size), and 0.04 eV at worst."], "search": "The learned potential PET-MAD relaxed 68 starts, and then 48 changes to the lowest. Some were set aside, as it broke up (6 starts); it bonded to a spectator (2 starts); one of the slab's atoms left its site (2 starts). Another learned potential relaxed the lowest again. DFT relaxed 5 of the proposed structures.", "reaction": "SiH4(g) + HI(g) → SiH2I* + 1.5 H2(g)", "its_energy_eV": {"covered": {"rev-vdW-DF2": -1.05, "r²SCAN+rVV10": -1.09, "optB88-vdW": -1.08, "RPBE": 0.07, "range": "1.16 eV, 141% of their mean size (0.04 eV without RPBE)", "signs": "differ, but only by RPBE's"}, "clean": {"rev-vdW-DF2": -1.49, "r²SCAN+rVV10": -1.47, "optB88-vdW": -1.46, "RPBE": -0.79}}, "rise_from_the_clean_face_eV": {"rev-vdW-DF2": 0.44, "r²SCAN+rVV10": 0.38, "optB88-vdW": 0.37, "RPBE": 0.86, "range": "0.49 eV, 96% of their mean size (0.07 eV without RPBE)", "signs": "agree"}, "in_rev-vdW-DF2": {"bonded": "Si to 1 Si and 1 Ti; H to 1 Ti", "bonded_on_the_clean_face": "Si to 1 Si and 1 Ti; I to 1 Si", "bonds_to_the_slab_Å": {"Si1–Si(s)": [2.31], "Si1–Ti(s)": [2.75], "H2–Ti(s)": [1.98]}, "own_bonds_Å": {"Si1–H2": 1.6, "Si1–H3": 1.5, "Si1–I4": 2.57}, "bader_charge_e": -0.53, "bader_charges_e": {"Si1": 1.25, "H2": -0.63, "H3": -0.64, "I4": -0.51}, "work_function_eV": {"the_layer_alone": 3.29, "with_it": 3.81}, "wavenumbers_cm-1": "34 42 54 184 245 313 493 660 711 1114 1474 2113", "to_the_nearest_spectators_Å": ["H3–H(l) 2.37", "Si1–H(l) 2.87", "I4–H(l) 2.97"], "structure_Å": "Si1 0.00 0.00 1.32; H2 -1.33 -0.71 0.79; H3 0.85 -1.08 1.91; I4 -0.79 1.09 3.51; Ti(s) -1.11 -0.44 -1.16; Si(s) 0.34 1.73 -0.16; H(l) 0.45 -3.36 1.37; H(l) 2.83 0.45 1.20; H(l) -2.76 -1.09 3.09"}, "run_times": ["a search for a fragment's layers with the learned potential PET-MAD (180 atoms): 5,243 s on 16 vCPUs (AMD EPYC).", "anneals by molecular dynamics, and relaxations with a learned potential, and not DFT (117 atoms): 127 s on one shared H100.", "relaxations with a learned potential, and not DFT, 2 runs (117 to 121 atoms): 2 s each on one shared H100.", "rev-vdW-DF2 relaxation of a slab in our DFT code, 10 runs (117 to 121 atoms): 136 to 621 s each on 16 vCPUs (AMD EPYC, Intel Xeon).", "rev-vdW-DF2 single point on a slab in our DFT code, with a search for lower electronic states, 3 runs (117 to 121 atoms): 78 to 545 s each on 16 vCPUs (AMD EPYC, Intel Xeon).", "a search for a fragment's poses with the learned potential PET-MAD (76 atoms): 209 s on 16 vCPUs (AMD EPYC).", "a search for a fragment's poses among spectators with the learned potential PET-MAD (121 atoms): 1,003 s on 16 vCPUs (AMD EPYC).", "r²SCAN+rVV10 single point on a slab in our DFT code, with a search for lower electronic states, 2 runs (117 to 121 atoms): 143 to 179 s each on 16 vCPUs (AMD EPYC).", "optB88-vdW single point on a slab in our DFT code, with a search for lower electronic states, 2 runs (117 to 121 atoms): 63 to 70 s each on 16 vCPUs (AMD EPYC).", "RPBE single point on a slab in our DFT code, with a search for lower electronic states, 2 runs (117 to 121 atoms): 45 to 61 s each on 16 vCPUs (AMD EPYC).", "rev-vdW-DF2 force constants of an adsorbate by finite differences in our DFT code (121 atoms): 455 s on 16 vCPUs (AMD EPYC)."]}